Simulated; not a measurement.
{"formula": "ZrIrSn", "space_group": "P-62m", "property": "optical response and colour of a metal", "method": {"name": "r²SCAN", "program": "dft", "known_error": "In our tests on 21 metals, its reflectance near 633 nm missed the measured one by 4 percentage points in the median, but by 19 to 28 in copper, TiN and AuAl₂, and in an earlier test by 38 in VN."}, "notes": ["The spectrum is that of independent particles, without local fields or spin–orbit coupling. The free electrons' damping isn't calculated, but taken as 0.1 eV. The transitions between bands are smeared by 0.1 eV, and their lifetimes, which would smooth peaks and dips, are left out.", "A reflectance is a flat surface's at normal incidence, and the colour is that of its mirror reflection in daylight. They and ε are means over polarisations. The film is free-standing and has that mean ε, and the sunlight is AM1.5G. The sphere is far smaller than the wavelength, and a value for a range is a mean over photon energy. The dip is the lowest clear local minimum from 390 to 750 nm, and its place is only rough.", "The lowest plasmon is taken as the first energy at which ε₁ rises through zero with an ε₂ under 2, or under 5 if that zero is sharp. The strongest peak of energy loss can lie far higher. Over 8 eV ε₁ often grazes zero, so the plasmon can be many eV wide, and another zero could have counted. Its energy hasn't been tested against measurement.", "The remaining notes are on the crystal's structure and ground state.", "A real form can lie above another if it is made at high pressure or temperature. DFT can also misrank two forms, as r²SCAN puts rutile above anatase, and hcp Co above bcc."], "caution": "Some of these results are doubtful; see the notes after them.", "values": {"unscreened_plasma_energy_of_free_electrons_eV": 2.82, "least_unscreened_plasma_energy_over_polarisations_eV": 0.81, "polarisation_of_plasmon_and_onset": "along c", "lowest_plasmon_eV": 17.27, "interband_onset_eV": null, "reflectance_percent": {"450 nm": 53, "550 nm": 50, "633 nm": 48, "650 nm": 47}, "permittivity_at_633_nm": {"ε1": 17, "ε2": 19}, "dip_in_reflectance": {"wavelength_nm": 660, "reflectance_percent": 47}, "interband_ε2": {"0.5 eV": 3.8, "0.75 eV": 8.7, "1 eV": 13, "1.25 eV": 19, "1.5 eV": 22, "2 eV": 20, "3 eV": 20, "5 eV": 11}, "colour_CIELAB": {"L*": 76, "a*": 1, "b*": -2, "C*": 2}, "sunlight_absorbed_by_an_opaque_piece_percent": 49, "daylight_through_a_10_nm_film_percent": 19, "width_of_hyperbolic_range_eV": 0.45, "absorption_of_a_small_sphere_in_water_um2_per_um3": {"400 to 700 nm": 8.6, "700 to 1350 nm": 3.5}, "mean_interband_ε2_from_800_to_2500_nm": 14}, "structure": {"cell": {"a": 7.314, "c": 3.745}, "sites": [["Zr", "3f", 0.3956, 0, 0], ["Ir", "1a", 0, 0, 0], ["Ir", "2d", "1/3", "2/3", 0.5], ["Sn", "3g", 0.7336, 0, 0.5]], "relaxed_in": "r²SCAN", "starting_structure": "a measured one from the Crystallography Open Database"}, "ground_state": {"method": "r²SCAN", "program": "dft", "energy_above_hull_meV_per_atom": 18, "magnetic_order": "none"}, "notes_on_the_results": {"notes": ["The free electrons' plasma energy is 2.82 eV (0.8 across c and 4.7 along c). The plasmon is given for light polarised along c, where the crystal conducts best. That polarisation's ε₁ first rises through zero at 0.86 eV, but with an ε₂ of 12 that is too damped to count as a plasmon. The lowest zero that is sharp, or has little loss, is the plasmon at 17.27 eV.", "Up to 8 eV, the mean ε₂ of the transitions between bands has local peaks of 23 at 1.4 eV and 24 at 2.7 eV. For light polarised along c, the ε₂ of the transitions between bands is already over 1 at 0.3 eV, the lowest energy that is looked at, so no onset is given. A clear window, in which it stays under 1 just above the plasmon, is looked for only where the plasmon lies under 5 eV.", "At 633 nm, depending on the polarisation, it reflects 51% across c and 41% along c, a contrast of 10 points.", "The absorption of a small sphere of it in water has no strong, clear peak between 0.5 and 5 eV, but rises to 49 μm² per μm³ by 5 eV. The sphere's plasmon needs ε₁ near −3.5 and a small ε₂.", "From 0.3 eV, the lowest energy that is looked at, to 0.75 eV the crystal is hyperbolic: ε₁ is negative for one polarisation and positive for another, and in both larger in size than ε₂. The loss matters least at 0.44 eV, where ε is 31 + 3.6i across c and −85 + 26i along c. Its upper end is set by the negative ε₁, and just beyond it ε is −10 + 11i along c.", "Its free electrons move almost only along one direction. Such a metal often opens a gap by a Peierls distortion, which needs a larger cell or less symmetry than the relaxation allows.", "The remaining notes are on the crystal's structure and ground state.", "The crystal lies 18 meV per atom above another structure of this formula, one from the Materials Project in space group P-62c."]}, "run_times": {"this_property": ["r²SCAN single point with independent-particle optics (9 atoms, 432 k-points, 81 empty bands): 20 min on 4 vCPUs (AMD EPYC)."]}}